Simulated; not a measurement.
{"formula": "LaZrPt", "space_group": "P4/nmm", "property": "orbital make-up of the electronic states", "method": {"name": "r²SCAN, with Löwdin's projections of the states", "program": "our DFT code", "known_error": "In our tests on 61 crystals, our DFT code and VASP agreed within 0.05 eV on a centre and 1 point on a share nine times in ten, but another choice of orbitals often changes a share by 10 to 60% of itself, and typically moves a centre by 0.1 eV, or by 0.3 for an early metal's d and 0.7 for a metal's p."}, "notes": ["Our DFT code projects the states on free atoms' orbitals, made orthogonal by Löwdin's method, and our own script averages over energy, so counts and shares are approximate.", "A shell's centre is the mean energy of the middle 80% of its filled states, over all its element's atoms, and its marks are the means around their 10% and 90% points. Its count includes its share of the bonds, so a formally empty shell has one too.", "Energies are from the Fermi level, and states are counted down to −12 eV, or −17 for La 5d and Zr 4d. A shell may have gaps between its marks, so its centre is a mean and needn't be a level. Weight in a distant band can pull a mark far out, and the centre too.", "Densities of states are of both spins, and are converged to about 5%, except beside narrow peaks and in dips. Those at the Fermi level are averaged over about 0.1 eV, so beside a steep edge they take in its tail.", "The rest of the states lies in shells that aren't named, such as most elements' outer s, or in no orbital, as between the atoms. Most metals' empty p shells aren't projected on, so their neighbours' counts and shares take in part of that weight.", "The d shell of La is wide enough to take in part of the neighbours' states, so its weight in the filled states and at the Fermi level can be too high.", "The f shell of La is empty in the free atom, so its count is mixed in from other states, and its weight in the filled states and at the Fermi level depends much on the projection.", "These states are calculated without spin–orbit coupling, which would split Pt 5d."], "values": {"filled_shells": {"La 5d": {"electrons_per_atom": 2.3, "centre_eV": -1.52, "lower_mark_eV": -4.4, "upper_mark_eV": -0.2}, "La 4f": {"electrons_per_atom": 0.1, "centre_eV": -1.68, "lower_mark_eV": -4.2, "upper_mark_eV": -0.1}, "Zr 4d": {"electrons_per_atom": 3.0, "centre_eV": -2.35, "lower_mark_eV": -4.6, "upper_mark_eV": -0.3}, "Pt 5d": {"electrons_per_atom": 8.8, "centre_eV": -3.99, "lower_mark_eV": -4.5, "upper_mark_eV": -3.4}}, "states_at_the_fermi_level_per_eV_per_atom": 0.78, "mean_states_per_eV_per_atom_in_ranges_from_the_fermi_level": {"−1.5 to 0 eV": 0.81, "−0.3 to 0 eV": 0.92, "0 to 0.3 eV": 0.67, "0 to 1.5 eV": 1.1}, "shares_at_the_fermi_level_percent": {"La 5d": 34, "Zr 4d": 32, "Pt 5d": 6, "La 4f": 4, "the rest": 24}, "states_at_the_fermi_level_per_eV_per_atom_of_its_element": {"La 5d": 0.81, "La 4f": 0.091, "Zr 4d": 0.74, "Pt 5d": 0.13}}, "structure": {"origin_choice": 2, "cell": {"a": 4.76, "c": 6.87}, "sites": [["La", "2c", 0.25, 0.25, 0.3813], ["Zr", "2a", 0.75, 0.25, 0], ["Pt", "2c", 0.25, 0.25, 0.8097]], "relaxed_in": "r²SCAN", "starting_structure": "a calculated one from the Alexandria database"}, "ground_state": {"method": "r²SCAN", "program": "our DFT code", "energy_above_hull_meV_per_atom": 0, "magnetic_order": "none"}, "notes_on_the_results": {"notes": ["Within 1.5 eV of the Fermi level the density of states, per eV and atom and averaged over about 0.1 eV, is highest (2.47) at +1.15 eV. Within 1.5 eV of the Fermi level it is lowest (0.41) at −1.35 eV."]}, "run_times": {"this_property": ["Our DFT code, r²SCAN single point with density of states (6 atoms, 320 k-points, 1,960-point k-mesh for the density of states): 36 s on 4 vCPUs (AMD EPYC)."]}}